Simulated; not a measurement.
{"property": "capture of carriers at a defect's level", "host": "zinc-blende ZnS", "formula": "ZnS", "space_group": "F-43m", "defect": "Pb on a site of Zn", "symbol": "Pb_Zn", "level": "(+1/0)", "series": ["Capture at the levels of Pb_Zn in zinc-blende ZnS", "Capture at the (+1/0) level of Pb_Zn in zinc-blende ZnS, alone and with a neighbouring defect", "Capture at the (+1/0) level of defects on a site of Zn in zinc-blende ZnS", "Capture at the (+1/0) level of Pb on a cation's site, in several hosts"], "method": "Every value is calculated by DFT, and not measured, in our plane-wave PAW DFT code. Each is under its method's name: the screened hybrid HSE06; DD-r²SCAN, which is r²SCAN with a share of 1/ε∞ = 0.184 of unscreened exact exchange; the middle-range hybrid HISS; or plain r²SCAN, whose gap is too narrow. The cell has 216 sites, on r²SCAN's lattice, with one mean-value k-point and smooth cutoffs centred on 300 eV (HSE06 and HISS) and 360 eV (DD-r²SCAN and r²SCAN). Each charge's start came from a search of many sites, shapes and spins in r²SCAN and HSE06. HSE06 relaxed those starts. To find two states that a downhill path joins, one charge's structure is then given the other charge and relaxed. Each method relaxed both states at those spins, and followed each along the line through the minima, with closed shells kept unpolarised. Lower electronic states were searched for at both minima's structures, and not at the other points. The points take a looser SCF tolerance than the default, which moved a test's energy by under 0.2 meV. Where the carrier leaves its orbital on the defect, the difference of the two curves is extended as a straight line. Levels have Kumagai and Oba's correction (Phys. Rev. B 89, 195205), and count from that method's own band edges. The ions beyond the cell are added, as a second vibration that a point charge displaces, to the relaxation energies, Huang–Rhys factors, light, barriers and cross-sections. Cross-sections follow Alkauskas, Yan and Van de Walle (Phys. Rev. B 90, 075202), on each method's anharmonic curves. All take HSE06's electron–phonon coupling with the bands within 26 meV of the edge, uncorrected for the cell's charge, and a point charge's Sommerfeld factor at HSE06's harmonic mean mass. That analysis is by our own code. There is no spin–orbit coupling, dispersion term, vibrational entropy or narrowing of the gap by vibrations.", "lab_check": {"result": "This kind missed most of the marks that were set before it was compared with measurements. Only its levels passed. The figures are HSE06's, mostly for Si, Ge and GaN, and no gate oxide or silicon nitride was checked.", "levels": "Passed in HSE06 and DD-r²SCAN, and missed in the other two. 55 of 57 were found, and missed by 0.13 eV on average (10% of the gap), and by up to 0.67. DD-r²SCAN's missed by 0.13, HISS's by 0.18 and r²SCAN's by 0.28. Differences within a host missed by 0.14 eV, which is 90% of their mean size, though those over 0.2 eV had the right sign in 93% of pairs. The only three in oxides (Ga₂O₃ and ZnO) were all about 0.4 eV too shallow (34 to 71% of their depth). HSE06's gaps of GaN and AlN are 8% too narrow, and the other hybrids' 5 to 16% too wide. Oxides' gaps may be further off.", "relaxation_energies": "Missed. 20 were too large by 0.17 eV on average (53% of the measured mean), as an offset and not a factor, and the other hybrids' were larger still. In GaN about 0.07 eV of that comes from how the measured ones are defined. Changes within a host were good to 28%, and those over 0.1 eV had the right sign in 96% of pairs. Ten phonon energies were 37% too low, largely as they leave out the ions beyond the cell.", "light": "Missed. All 16 energies were too low, by 0.45 eV on average (17%; DD-r²SCAN's missed by 12% and HISS's by 11%) and by up to 1.3 in ZnO, though changes over 0.2 eV within a host all had the right sign. Ten widths in GaN were within 11% on average, but their order was unreliable.", "cross_sections": "Missed badly. 30 of 44 got a value. The 16 that release under three times their relaxation energy were off by a median factor of 10, and by up to 10⁵. The other 14 were off by a median factor of about 6,000, and by up to 10¹⁰ or more, nearly all too low, as were all 7 at attractive centres.", "barriers": "Missed. The cross-sections' own had a value for only 11, which missed by 0.02 eV on average, or as much as their size. Of the 16 classical barriers on the curves, 8 were under 0.1 eV, and the rest were 0.12 to 2.3 eV. So a high barrier or a small cross-section here doesn't show that the real capture is slow."}, "known_error": "A random sample, of 69 levels of 25 defects, was repeated in HSE06 in a cell about twice as large, at one k-point. In gaps over 2 eV the levels moved by 0.3% of the gap on average, the relaxation energies by 1.5% of their mean and the barriers by 5% of theirs. In narrower gaps those were 1.3%, 7% and 27%, the last mostly in a few cases. Cross-sections typically moved under twofold, but at worst by over 10⁵ (in Ge). By the later, fuller set of those repeats, about one in nine distances between the minima, and one in seven Huang–Rhys factors, moved by 10% or more. Searching 26 crossings in all coordinates changed their barriers by about 20% of their mean, and lowered 5 by over 0.1 eV. In a small cell, VASP's HSE06 repeated 172 sums of the two relaxation energies to 0.3% of their mean in the wider gaps, and to 0.5% in the narrower. In one more it ended in another electronic state, and was 55% higher. A barrier that rests on an extended curve is rough. Searching 47 defects again, with three times the random moves, found a state that was over 0.1 eV lower at 5 of their 154 stable charges (3%), all in oxides.", "definitions": "Q is the mass-weighted distance along the straight line from the higher charge's minimum (x = 0) to the lower's (x = 1). A charge's relaxation energy is its energy at the other's structure above its own minimum. Its phonon energy is from the cell's curvature along Q about that minimum, and its Huang–Rhys factor counts the phonons in its relaxation. A barrier on the curves is the least classical energy at which the two states meet, with the carrier at its band's edge. Tunnelling or a crossing off the line can make a real activation energy far lower, and a repulsive centre's field adds to it. Marcus's is (released − λ)²/4λ, for the mean relaxation energy λ, where the two are within twofold. A capture is inverted if it releases more than the final charge's relaxation energy. Light's energies are vertical ones, between the level and that band's edge. They're given where they lie in the gap and both charges keep the carrier on the defect, and don't show that it glows. A width is at half height, for a Gaussian. It takes one vibration along the line for all those in the cell, and so is narrower than they would give wherever soft and stiff ones both take part. A cross-section is for direct capture by many phonons alone, into one final structure, and is the coefficient over √(3kT/m), with the density-of-states mass. It leaves out capture through excited or hydrogen-like states, other vibrations, Auger capture and light, so a real one can be far larger. The carrier is taken to be in its band, though many oxides trap holes by themselves. A host's atom between the sites, with an empty site beside it, has sometimes just swung aside by about 1 Å, with its bonds whole. A small v is a vacancy.", "band_gap_eV": {"HSE06": 3.38, "DD-r²SCAN": 3.94, "HISS": 3.92, "r²SCAN": 2.71}, "level_above_valence_band_eV": {"HSE06": 1.14, "DD-r²SCAN": 1.36, "HISS": 1.4, "r²SCAN": 0.69}, "distance_between_the_minima_u½Å": {"HSE06": 1.78, "DD-r²SCAN": 1.81, "HISS": 1.85, "r²SCAN": 1.67}, "longest_move_of_an_atom_Å": {"HSE06": 0.12, "DD-r²SCAN": 0.12, "HISS": 0.12, "r²SCAN": 0.11}, "part_of_each_relaxation_energy_from_ions_beyond_the_cell_eV": 0.08, "states": [{"charge": 1, "net_spin_μB": 1, "structure_in_HSE06": "One Pb lies on a 4-fold site of Zn, with 4 S at 2.62 Å.", "relaxation_energy_eV": {"HSE06": 0.41, "DD-r²SCAN": 0.42, "HISS": 0.46, "r²SCAN": 0.35}, "phonon_energy_meV": {"HSE06": 30, "DD-r²SCAN": 31, "HISS": 32, "r²SCAN": 29}, "Huang_Rhys_factor": {"HSE06": 13.0, "DD-r²SCAN": 13.0, "HISS": 14.0, "r²SCAN": 11.0}}, {"charge": 0, "net_spin_μB": 0, "structure_in_HSE06": "One Pb lies on a 4-fold site of Zn, with 4 S at 2.73 Å.", "relaxation_energy_eV": {"HSE06": 0.46, "DD-r²SCAN": 0.48, "HISS": 0.52, "r²SCAN": 0.4}, "phonon_energy_meV": {"HSE06": 31, "DD-r²SCAN": 31, "HISS": 32, "r²SCAN": 30}, "Huang_Rhys_factor": {"HSE06": 14.0, "DD-r²SCAN": 15.0, "HISS": 16.0, "r²SCAN": 12.0}}], "electron_capture": {"reaction": "Pb_Zn(+1) + e⁻ → Pb_Zn(0)", "centre": "attractive", "energy_released_eV": {"HSE06": 2.24, "DD-r²SCAN": 2.58, "HISS": 2.52, "r²SCAN": 2.02}, "barrier_rests_on_an_extended_curve_in": "DD-r²SCAN", "Marcus's_barrier_eV": {"HSE06": 1.86, "DD-r²SCAN": "over 2.5", "HISS": 2.1, "r²SCAN": 1.81}, "emitted_light_eV": {"HSE06": 1.78, "DD-r²SCAN": 2.1, "HISS": 2.0, "r²SCAN": 1.62}, "its_width_at_0_K_eV": {"HSE06": 0.3, "DD-r²SCAN": 0.31, "HISS": 0.33, "r²SCAN": 0.28}, "absorbed_light_that_frees_the_carrier_eV": {"HSE06": 2.65, "DD-r²SCAN": 3.0, "HISS": 2.98, "r²SCAN": 2.37}, "doubts_on_the_cross_section": "In HSE06 the capture releases over three times its relaxation energy, where one vibration gives far too little, and other routes usually take over. An attractive centre often captures much faster through its hydrogen-like states.", "direct_multiphonon_cross_section_at_300_K_cm²": {"HSE06": "under 1e-24", "DD-r²SCAN": "under 1e-24", "HISS": "under 1e-24", "r²SCAN": "under 1e-24"}, "in_HSE06": {"coupling_eV_per_u½Å": 0.037, "coupling_taken_at": "Pb_Zn(0)", "Sommerfeld_factor_at_300_K": 8.5}}, "hole_capture": {"reaction": "Pb_Zn(0) + h⁺ → Pb_Zn(+1)", "centre": "neutral", "energy_released_eV": {"HSE06": 1.14, "DD-r²SCAN": 1.36, "HISS": 1.4, "r²SCAN": 0.69}, "Marcus's_barrier_eV": {"HSE06": 0.29, "DD-r²SCAN": 0.46, "HISS": 0.42, "r²SCAN": 0.07}, "emitted_light_eV": {"HSE06": 0.73, "DD-r²SCAN": 0.93, "HISS": 0.94, "r²SCAN": 0.34}, "its_width_at_0_K_eV": {"HSE06": 0.26, "DD-r²SCAN": 0.26, "HISS": 0.28, "r²SCAN": 0.24}, "absorbed_light_that_frees_the_carrier_eV": {"HSE06": 1.6, "DD-r²SCAN": 1.83, "HISS": 1.92, "r²SCAN": 1.09}, "doubts_on_the_cross_section": "The coupling along the line is very weak, as it is where symmetry forbids it, so other vibrations, or a band just past the edge, may carry the capture. With the coupling at Pb_Zn(0) instead, HSE06 gives 3e-24 cm².", "direct_multiphonon_cross_section_at_300_K_cm²": {"HSE06": 8.8e-23, "DD-r²SCAN": "under 1e-24", "HISS": "under 1e-24", "r²SCAN": 1.8e-19}, "in_HSE06": {"coupling_eV_per_u½Å": 0.0003, "coupling_taken_at": "Pb_Zn(+1)", "Sommerfeld_factor_at_300_K": 1.0, "coefficient_at_300_K_cm³_per_s": 1e-15, "cross_section_cm²": {"150 K": 6.4e-24, "450 K": 7.2e-22}, "its_activation_energy_near_300_K_eV": 0.13}}, "agreement_between_methods": {"the_level_lies": {"in the gap's lower half": "HSE06, DD-r²SCAN, HISS and r²SCAN"}, "the_lower_barrier_on_the_curves_is": {"the hole's": "HSE06, DD-r²SCAN, HISS and r²SCAN"}, "the_electron's_capture_is": {"inverted": "HSE06, DD-r²SCAN, HISS and r²SCAN"}, "the_hole's_capture_is": {"inverted": "HSE06, DD-r²SCAN, HISS and r²SCAN"}, "range_of_λ_among_the_hybrids_as_percent_of_its_mean": 12}, "atoms_in_HSE06": {"orbital_that_takes_the_carrier": "By Löwdin's projections at x = 0.5 and one k-point, which can make like atoms differ, it has 22% on Pb1 (mostly s), 17% on S2 (mostly p), 17% on S1 (mostly p), 17% on S4 (mostly p) and 17% on S3 (mostly p), and 2% on the half of the atoms that is furthest from the defect.", "bonds_and_near_distances_that_change_most_Å_from_+1_to_0": ["S1–Pb1 2.619 → 2.732", "S2–Pb1 2.619 → 2.732", "S4–Pb1 2.620 → 2.732", "S3–Pb1 2.620 → 2.731", "Zn2–S4 2.361 → 2.311", "Zn1–S4 2.361 → 2.311"], "columns": "atom | place at x = 0, in Å from the defect's middle | move to x = 1, in Å | moments at x = 0 and 1, in μB | Bader charges likewise", "nearest_atoms": ["Pb1 | 0.00 0.00 0.00 | 0.01 0.01 -0.01 | 0.15 0.00 | 1.13 1.05", "S1 | 1.51 1.51 1.51 | 0.07 0.07 0.07 | 0.17 0.00 | -0.90 -1.00", "S2 | 1.51 -1.51 -1.51 | 0.07 -0.07 -0.07 | 0.17 0.00 | -0.90 -1.00", "S3 | -1.51 -1.51 1.51 | -0.06 -0.06 0.06 | 0.18 0.00 | -0.90 -1.00", "S4 | -1.51 1.51 -1.51 | -0.07 0.07 -0.07 | 0.17 0.00 | -0.90 -1.00", "Zn1 | -2.77 -0.03 -2.78 | 0.00 0.03 0.00 | 0.00 0.00 | 0.98 0.98", "Zn2 | -2.77 2.78 0.03 | 0.00 -0.01 -0.03 | 0.00 0.00 | 0.98 0.98"]}, "curves_in_HSE06": {"columns": "x | Q in u½Å | the cell's energy in eV above its own minimum, of Pb_Zn(+1) | of Pb_Zn(0). Brackets mark a point that the curve leaves out, as one charge's electrons are changing their state there or before it, and a dash one that wasn't obtained.", "points": ["-2.47 | -4.39 | 2.617 | (4.934)", "-1.87 | -3.31 | 1.419 | 3.371", "-1.26 | -2.24 | 0.619 | 2.058", "-0.64 | -1.14 | 0.151 | 1.048", "0.00 | 0.00 | 0.000 | 0.376", "0.25 | 0.44 | 0.022 | 0.209", "0.50 | 0.89 | 0.085 | 0.091", "0.75 | 1.33 | 0.187 | 0.022", "1.00 | 1.78 | 0.326 | 0.000", "1.62 | 2.88 | 0.818 | 0.132", "2.33 | 4.14 | 1.609 | 0.584", "3.10 | 5.50 | (2.665) | 1.381", "3.93 | 6.99 | – | 2.576"]}, "host_crystal": {"primitive_cell_Å": ["2.6951 -2.6951 0.0000", "-2.6951 0.0000 -2.6951", "2.6951 2.6951 0.0000"], "supercell_matrix": [[-3, 0, 3], [-3, 0, -3], [-3, -6, -3]], "nearest_image_Å": 16.2, "means_over_directions_in_r²SCAN": {"optical_permittivity": 5.43, "static_permittivity": 8.53, "mean_longitudinal_optical_phonon_meV": 42}, "masses_of_one_band_and_valley_in_HSE06": {"electron": {"density_of_states": 0.2, "harmonic_mean": 0.2}, "hole": {"density_of_states": 1.0, "harmonic_mean": 0.39}}}, "run_times": ["HSE06 relaxation and search for lower electronic states in our DFT code, 3 runs (216 atoms): 24 to 33 s each on one H100.", "HSE06 in our DFT code: both charges' relaxations, the points of both curves, and the searches for lower electronic states (216 atoms): 258 s on one H100.", "HSE06 relaxation of the perfect supercell, and band edges in the primitive cell, in our DFT code (216 atoms): 21 s on one H200.", "HSE06 electron–phonon couplings with the band edges in our DFT code (216 atoms): 161 s on one H100.", "DD-r²SCAN in our DFT code: both charges' relaxations, the points of both curves, and the searches for lower electronic states (216 atoms): 327 s on one H100.", "DD-r²SCAN relaxation of the perfect supercell, and band edges in the primitive cell, in our DFT code (216 atoms): 14 s on one H200.", "HISS in our DFT code: both charges' relaxations, the points of both curves, and the searches for lower electronic states (216 atoms): 275 s on one H100.", "HISS relaxation of the perfect supercell, and band edges in the primitive cell, in our DFT code (216 atoms): 30 s on one H200.", "r²SCAN in our DFT code: both charges' relaxations, the points of both curves, and the searches for lower electronic states (216 atoms): 1,823 s on 32 vCPUs (AMD EPYC 9755).", "r²SCAN relaxation of the perfect supercell, and band edges in the primitive cell, in our DFT code (216 atoms): 44 s on 32 vCPUs (Intel Xeon)."]}